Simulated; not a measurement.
{"formula": "ScCr2VO6", "space_group": "R3", "property": "band gap and magnetic moments under pressure", "method": {"name": "r²SCAN+U (U = 1 eV on Cr and 1 eV on V), from cells of slightly less and more volume with the shape and atoms relaxed, at 0 K", "program": "dft", "known_error": "In our tests of r²SCAN on nine mostly stiff crystals without moments, the gap's dE/d ln V was on average 1.0 eV from the measured one and its dE/dP 7 meV per GPa, though a soft crystal's error per GPa can be many times that, and those tests say nothing of a magnet's slopes."}, "notes": ["The remaining notes are on the crystal's structure and ground state.", "In our tests on oxides, the gap in r²SCAN with a U missed measured ones by 0.5 eV on average, and was about as often too wide as too narrow.", "r²SCAN+U can choose the wrong magnetic order, or give one to a crystal that really has none."], "caution": "Some of these results are doubtful; see the notes after them.", "values": {"gap_slope_with_pressure_meV_per_GPa": -3.2, "gap_slope_with_log_volume_eV": 0.69, "least_direct_gap_slope_with_log_volume_eV": 0.72, "log_moment_slope_with_log_volume": 0.27, "hydrostatic_bulk_modulus_GPa": 217}, "structure": {"cell": {"a": 5.085, "c": 13.76}, "sites": [["Sc", "3a", 0, 0, 0], ["Cr", "3a", 0, 0, 0.2044], ["Cr", "3a", 0, 0, 0.7087], ["V", "3a", 0, 0, 0.5074], ["O", "9b", 0.031, 0.353, 0.7785], ["O", "9b", 0.0475, 0.6888, 0.2761]], "relaxed_in": "r²SCAN+U (U = 1 eV on Cr and 1 eV on V)", "starting_structure": "a calculated one from the Alexandria database"}, "ground_state": {"method": "r²SCAN+U", "program": "dft", "energy_above_hull_meV_per_atom": 32, "band_gap_eV": 1.58, "magnetic_order": "ferrimagnetic"}, "notes_on_the_results": {"notes": ["With 2% less and more volume (steps of 0.02 in ln V), and the shape and atoms relaxed, in the same magnetic order, the pressure changes by +4.51 and −4.15 GPa, which is a bulk modulus of 217 GPa. Each 1% of volume changes a by 0.30% and c by 0.41%.", "The r²SCAN+U gap changes by −14 meV when squeezed and by +13 meV when stretched, so dE/d ln V is 0.69 eV and dE/dP is −3.2 meV per GPa.", "The least direct gap changes by −15 meV when squeezed and by +14 meV when stretched, so its dE/d ln V is 0.72 eV and its dE/dP is −3.3 meV per GPa.", "The integral of the spin density's size, which is 0.80 μB per atom, changes by −0.55% when squeezed and by +0.55% when stretched, so d ln m/d ln V is 0.27. The net moment doesn't change.", "A slope of under 1 eV in the volume is within the method's error, so even its sign is unsure."]}, "run_times": {"this_property": ["r²SCAN+U relaxation in a fixed cell, 5 runs (10 atoms, 432 k-points, spin-polarised): from 17 s (2 steps) to 22 s (4 steps) on 16 vCPUs (AMD EPYC), summing to 93 s.", "r²SCAN+U single point with band energies, 3 runs (10 atoms, 432 k-points, bands at 46 k-points, spin-polarised): 12 to 13 s each on 16 vCPUs (AMD EPYC), summing to 38 s.", "Together these used 35 vCPU-minutes."]}}